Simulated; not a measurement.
{"formula": "Tl2TcCl6", "space_group": "Fm-3m", "property": "band gap and magnetic moments under pressure", "method": {"name": "r²SCAN+rVV10, from cells of slightly less and more volume with the shape and atoms relaxed, at 0 K", "program": "dft", "known_error": "In our tests of r²SCAN on nine mostly stiff crystals without moments, the gap's dE/d ln V was on average 1.0 eV from the measured one and its dE/dP 7 meV per GPa, though a soft crystal's error per GPa can be many times that, and those tests say nothing of a magnet's slopes."}, "notes": ["The slopes leave out spin–orbit coupling, which can change them.", "The remaining notes are on the crystal's structure and ground state.", "Without a U, the gap in r²SCAN+rVV10 of a compound with moments on an open d shell can be several times too narrow.", "r²SCAN+rVV10 can choose the wrong magnetic order, or give one to a crystal that really has none."], "structure": {"cell": {"a": 9.726}, "sites": [["Tl", "8c", 0.25, 0.25, 0.25], ["Tc", "4a", 0, 0, 0], ["Cl", "24e", 0.2421, 0, 0]], "relaxed_in": "r²SCAN+rVV10", "starting_structure": "a calculated one, made by putting other elements into a structure from the Materials Project or the Crystallography Open Database and relaxing it with the learned potential PET-OMat"}, "values": {"gap_slope_with_pressure_meV_per_GPa": -91.5, "gap_slope_with_log_volume_eV": 2.25, "least_direct_gap_slope_with_log_volume_eV": 1.31, "log_moment_slope_with_log_volume": 0.11, "hydrostatic_bulk_modulus_GPa": 24.6}, "ground_state": {"method": "r²SCAN+rVV10", "program": "dft", "energy_above_hull_meV_per_atom": 0, "band_gap_eV": 1.76, "band_gap_with_spin_orbit_eV": 1.71, "magnetic_order": "antiferromagnetic"}, "notes_on_the_results": {"notes": ["With 2% less and more volume (steps of 0.02 in ln V), and the shape and atoms relaxed, in the same magnetic order, the pressure changes by +0.52 and −0.46 GPa, which is a bulk modulus of 24.6 GPa.", "The r²SCAN+rVV10 gap changes by −46 meV when squeezed and by +44 meV when stretched, so dE/d ln V is 2.25 eV and dE/dP is −91.5 meV per GPa.", "The least direct gap changes by −27 meV when squeezed and by +25 meV when stretched, so its dE/d ln V is 1.31 eV and its dE/dP is −53.1 meV per GPa.", "The integral of the spin density's size, which is 0.36 μB per atom, changes by −0.22% when squeezed and by +0.21% when stretched, so d ln m/d ln V is 0.11."]}, "run_times": {"this_property": ["r²SCAN+rVV10 relaxation in a fixed cell, 7 runs (18 atoms, 96 k-points, spin-polarised): from 11 s (1 step) to 32 s (2 steps) on 16 vCPUs (Intel Xeon), summing to 2.6 min.", "r²SCAN+rVV10 single point with band energies, 3 runs (18 atoms, 96 k-points, bands at 23 k-points, spin-polarised): 10 to 43 s each on 16 vCPUs (Intel Xeon), summing to 64 s.", "Together these used 58 vCPU-minutes."]}}